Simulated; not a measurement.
{"formula": "Gd4VO4Se4", "space_group": "C2/m", "property": "magnetic ground state among collinear orders", "method": {"name": "r²SCAN", "program": "dft", "known_error": "On insulators without a U in our tests, it told rightly whether a magnet has a net moment or is an antiferromagnet in 124 of 135, missed measured ordered moments by 0.4 μB on average, and gave an order to 9 of 22 that really have none. Its competing phases and elements may have used any of our builds. Put on one zero, their energies agreed within 0.13 meV per atom in nine of ten, but about one magnetic run in fifty ended in another state."}, "notes": ["The moments are spins alone, and a site's is that within a sphere whose radius is about 0.4 of its atom's shortest bond.", "A label such as Gd1 counts that element's sites, in the structure's order."], "caution": "Some of these results are doubtful; see the notes after them.", "values": {"magnetic_order": "ferrimagnetic", "kind_of_order_is_decided_in_this_method": false, "net_moment_μB_per_formula_unit": 1.0, "magnetisation_T": 0.046, "site_moments_μB": {"Gd1": -6.85, "Gd2": 6.85, "V": 0.77, "O1": -0.04}, "list_of_orders": [{"order": "the ground state's order (spins opposed in none of the V–V pairs at 3.77 Å, none of the Gd1–Gd1 pairs at 3.61 Å, none of the Gd2–Gd2 pairs at 3.69 Å and all of the Gd1–Gd2 pairs at 3.71 Å)", "energy_meV_per_magnetic_atom": -2.8}, {"order": "spins opposed in none of the V–V pairs at 3.77 Å, all of the Gd1–Gd1 pairs at 3.61 Å, none of the Gd2–Gd2 pairs at 3.69 Å and none of the Gd1–Gd2 pairs at 3.71 Å", "energy_meV_per_magnetic_atom": -2.7}, {"order": "spins opposed in none of the V–V pairs at 3.77 Å, all of the Gd1–Gd1 pairs at 3.61 Å, none of the Gd2–Gd2 pairs at 3.69 Å and all of the Gd1–Gd2 pairs at 3.71 Å", "energy_meV_per_magnetic_atom": -2.7}, {"order": "spins opposed in all of the V–V pairs at 3.77 Å, half of the Gd1–Gd1 pairs at 3.61 Å, all of the Gd2–Gd2 pairs at 3.69 Å and half of the Gd1–Gd2 pairs at 3.71 Å", "energy_meV_per_magnetic_atom": -1.7}, {"order": "Gd opposed to V", "energy_meV_per_magnetic_atom": -0.6}, {"order": "parallel spins", "energy_meV_per_magnetic_atom": 0}]}, "structure": {"cell": {"a": 15.911, "b": 3.774, "c": 9.574, "beta": 118.22}, "sites": [["Gd", "4i", 0.2228, 0, 0.3226], ["Gd", "4i", 0.4757, 0, 0.6705], ["V", "2a", 0, 0, 0], ["O", "4i", 0.0503, 0, 0.2162], ["O", "4i", 0.318, 0, 0.5917], ["Se", "4i", 0.1161, 0, 0.6327], ["Se", "4i", 0.3812, 0, 0.9836]], "relaxed_in": "r²SCAN", "starting_structure": "a calculated one from the Open Quantum Materials Database"}, "ground_state": {"method": "r²SCAN", "program": "dft", "energy_above_hull_meV_per_atom": 0}, "notes_on_the_results": {"notes": ["By their coarse meshes of k-points, the list's energies can be several meV off.", "The magnetic order is undecided, since the lowest states are too close to rank with confidence. One of them has opposed spins and no net moment, and the values are for another. Gd spins are parallel out to 3.61 Å, and opposed in all of the Gd1–Gd2 pairs at 3.71 Å and in none of the Gd1–Gd1 pairs at 3.77 Å.", "This is the lowest state found from 30 collinear starts. The list's distances and energies, per Gd or V atom, are from rougher runs with fewer k-points, on the structure relaxed from parallel spins. With the full k-points, and relaxed only where that promised a gain, this state lies 2.8 meV per Gd or V atom below parallel spins. Relaxing this order promised next to no gain, so its structure is the one to which the parallel start relaxed. The list leaves out further states, from −2.6 up.", "Without a U, the gap in r²SCAN of a compound with moments on an open d shell can be several times too narrow."]}}